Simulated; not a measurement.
{"formula": "Ca2NiRuO6", "space_group": "C2/m", "property": "lattice thermal conductivity", "of": {"temperature_K": 300}, "method": {"name": "harmonic phonons by finite displacements in r²SCAN+U", "program": "Our DFT code for the forces and phonopy 4.13 for the interpolation, with our own scripts for the force constants and sums", "known_error": "In our tests of r²SCAN, 11 of 136 crystals with a measured structure had an imaginary mode, and in 7 crystals whose lowest mode was at 20i to 73i cm⁻¹, VASP's lay within 9 cm⁻¹ of it."}, "notes": ["The electrons are smeared by 0.15 eV, which weakens any anomaly that comes from the Fermi surface.", "r²SCAN can invent an imaginary mode in a magnetic metal: in our test it gave a stable ferromagnet (hcp Co) a large one, in two programs.", "The k-points can move a metal's low modes far: in our tests a denser mesh raised one by half in one metal, and made a large imaginary one real in another.", "Wavevectors q are in the reciprocal axes of the conventional cell.", "The remaining notes are on the crystal's structure and ground state.", "r²SCAN+U can choose the wrong magnetic order, or give one to a crystal that really has none."], "caution": "Some of these results are doubtful; see the notes after them.", "structure": {"cell": {"a": 9.35, "b": 5.411, "c": 5.467, "beta": 125.38}, "sites": [["Ca", "4i", 0.2502, 0, 0.7348], ["Ni", "2a", 0, 0, 0], ["Ru", "2d", 0, 0.5, 0.5], ["O", "4i", 0.2599, 0, 0.1654], ["O", "8j", 0.0533, 0.2541, 0.3112]], "relaxed_in": "r²SCAN+U (U = 2.4 eV on Ni)", "starting_structure": "a calculated one from the Alexandria database"}, "values": {"conductivity_W_per_m_K": null}, "ground_state": {"method": "r²SCAN+U", "program": "our DFT code", "energy_above_hull_meV_per_atom": 21, "magnetic_order": "ferromagnetic", "kind_of_order_is_decided_in_this_method": false}, "notes_on_the_results": {"notes": ["No conductivity was calculated, since the Boltzmann equation needs every phonon to be real.", "The imaginary modes weren't calculated again with more k-points, although too few can make one where the bands are steep.", "There are imaginary modes at 1 of the 6 wavevectors that were calculated. The lowest calculated mode is 120i cm⁻¹ at the zone-boundary point q = (1, 0, 0). It has 57% of its kinetic energy on O and 43% on Ca. O moves furthest. So the crystal, as calculated, would distort at 0 K, unless zero-point motion prevents it. Heat can make such a structure stable, which harmonic phonons can't show.", "The remaining notes are on the crystal's structure and ground state.", "The magnetic order is undecided, since the lowest states are too close to rank with confidence.", "The crystal comes out as a metal with its U, which suits insulators: a U favours moments, and an order of charges or orbitals that would open a gap can be missed.", "The ground state leaves out spin–orbit coupling, which is strong on Ru, and can change or remove the moments, and with them the order and any gap."]}, "run_times": {"this_property": ["Our DFT code, r²SCAN+U single point, 85 runs (spin-polarised): from 16 s (10 atoms, 8×8×8 k-mesh) to 93 s (20 atoms, 256 k-points) on 16 vCPUs (AMD EPYC), summing to 78 min.", "phonopy, phonon spectrum and thermal properties from given force constants (10 atoms): 2 s on 4 vCPUs (Intel Xeon).", "phonopy, phonon density of states from given force constants (10 atoms): 2 s on 4 vCPUs (Intel Xeon).", "Together these used 21 vCPU-hours."]}}